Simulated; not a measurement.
{"title": "A matched pair for the selective deposition of Si: SiH₄, with no inhibitor, on bare Si and on SiOCH", "precursor": "SiH₄ [silane]", "series": ["Selective deposition: each precursor, with no inhibitor, on two surfaces. The first is bare Si(100), with buckled dimers (p(2×2)), and the second is methylated amorphous SiO₂ (a model of SiOCH), with 2.8 Si–CH₃ and 1.4 OH per nm²", "Selective deposition: SiH₄ [silane], with no inhibitor, on two surfaces. The first is bare Si(100), with buckled dimers (p(2×2)), and the second is each member in turn"], "method": "Plane-wave PAW DFT, on periodic slabs. Learned potentials quenched any glass and proposed the poses and paths, and r²SCAN+rVV10 refined the lowest, so it gives the structures, bond lengths and charges. The other functionals' energies are single points on those structures, with hybrids only where the slab has a gap. A lower pose or path may exist, and only a few sorts of first reaction were searched.", "known_errors": "Such calculations failed our test of whether they predict a measured selectivity. A kinetic rule, which we fixed beforehand, turned their energies into a call of growth on one surface, on the other, or with no selectivity. It was right for 22 of 50 published cases (44%), where always saying “no selectivity” is right for 25. Of the 25 selective cases it got 6 and had 3 backwards, and it called 9 of the other 25 selective. Where all the functionals agreed it was right for 19 of 38. On 24 further cases it got 11, as does that same guess. This tests the slabs, the energies and that rule together, and says nothing of any one energy's accuracy. The simpler comparisons of rates that are given here weren't tested themselves, and neither they nor the methods' agreement should be read as a forecast of whether or where a film grows. Each surface is one small, ideal patch, which is taken to stay as it is. A rate is that of the most reactive site that was found, however scarce, so a face with few such sites can seem as reactive as one with many. Steps, grain boundaries, dirt, later reactions, the precursor's decomposition in the gas and the growth of nuclei are left out, so a ratio of first steps' rates isn't a film's selectivity. This method's transition states missed our check against measurements: r²SCAN+rVV10 put 18 of 19, mostly of small molecules on silicon and metals, lower against the gas than experiments do, and was off by 0.38 eV on average (76% of their mean size, or 3.7 decades in a rate at 250 °C), and rev-vdW-DF2 by 0.30 eV (59%). A second check judged r²SCAN+rVV10's mean errors by pass marks that we fixed beforehand. Its measurements are mostly of small molecules, and its desorptions mostly of weakly bound ones, near 200 K. The 55 free-energy barriers to desorption from metals were 22% off, mostly too high, which passes, but is no better than guessing one value for all (rev-vdW-DF2 was 30% off, mostly too low, and misses). Without Au and Ag r²SCAN+rVV10's error is 32%, which would miss. The 31 on bare oxides and graphite were 18% off, which passes (rev-vdW-DF2 was 29% off, and misses). The 20 prefactors of desorption were 1.5 decades off, mostly too high, which only just passes, but is no better than guessing one value for all. The 16 free-energy barriers to a first reaction on metals were 26% off, mostly too low, which misses (rev-vdW-DF2 was 26% off, mostly too low, and misses). The 14 free-energy barriers to a layer's decomposition on metals were 51% off, mostly too high, which misses, and is no better than guessing one value for all (rev-vdW-DF2 was 50% off, and misses). The worst was four times too high, in a perfect layer that left its fragments no free site, and 3 more layers gave no value. The 10 chances that a precursor reacts at a collision were 4.2 decades off, too high in 8, which misses, and is no better than guessing one value for all (rev-vdW-DF2 was 4.0 decades off, too high in 8, and misses). About half of those references are our estimates from the dose that saturates a face, whereas the calculation is for its best site. The 12 chances that H₂ or CH₄ reacts at a collision with a metal were 1.6 decades off, too high in 12, which passes (rev-vdW-DF2 was 1.0 decades off, too high in 10, and passes). The 43 full layers' densities were 27% off, which misses. On metals the outcome was right for 42 of 43 molecules that react on heating, and 18 of 27 that leave whole, which misses. Another 5 of its slowest cases hadn't ended. No rate was checked for a precursor of Mo, Ru or Hf, on a native oxide, or for any precursor on a layer. The SiOCH slab may not be in its lowest form. ", "definitions": "Energies are electronic ones, in eV, with no zero-point term. A binding energy, a top and a reaction energy count from the surface and the molecule apart, and are negative where they lie lower. A reaction's top is its highest saddle, or what stands in for one, and its products may lie higher still. Its barrier is that top above the whole molecule's bound state, as it's given. No barrier was searched between that state and the gas or a path's start, so the desorption barrier is taken as the binding's size. A reaction's values are those of the site where its path was followed, and its product may lie lower at another. A table of the fastest reaction's rates takes each method's own fastest at each temperature. A star marks what is bound to the surface, and ·H a molecule or ligand that has taken up a hydrogen.", "rates": {"about": "Rates are by transition-state theory, from each named method's energies on r²SCAN+rVV10's structures, with a value for each temperature. The spread is the range of the methods' logarithms. rev-vdW-DF2 and optB88-vdW are close kin, so their agreement shows little. Gases are ideal, with their translation, rigid rotation, symmetry number and spin. Calculated vibrations are r²SCAN+rVV10's harmonic ones, of the whole molecule and of the surface's light atoms that it engages. A small imaginary one counts as real, and any under 50 cm⁻¹ is raised to that. Estimated vibrations come from a rule of ours, which turns a gas's rigid motions into soft vibrations and is fitted to calculated ones, so their prefactors are only typical ones. On 919 calculated states, most of them outside that fit, it misses the free energy's thermal part by 12% on average (about 13-fold in a rate at 280 °C), and by far more with bulky ligands, so it's shifted to match a like calculated state where there is one. Every site is taken to cover 0.2 nm², to match the calculated one, to ignore its neighbours and to trap each molecule that strikes it while it's empty. Desorption follows from that by detailed balance. “At once” marks a constant over kT/h, about 10¹³ s⁻¹, where this theory fails and no spread is given. A reaction's rate is how fast an unreacted site is converted for good, if that were its only reaction. A product can fall back until its by-product leaves, or until a further step uses it up, which is assumed to take a second. Only the time that a site spends unreacted is counted, so a rate can exceed that step's. The rate includes the wait for a molecule, so it can't exceed the collisions, and methods that all reach that limit may still differ on the barrier. Tunnelling, other conformers and a weakly bound molecule's free gliding are left out, so the spread isn't the whole error. These are single steps on an ideal face, and not rates of growth.", "celsius": [400, 500, 600], "pressures_Pa": {"precursor": 10}}, "surfaces": {"bare Si": {"is": "bare Si(100), with buckled dimers (p(2×2))", "note": "The p(2×2) buckling stands in for the real face's closely related c(4×2).", "slab's_band_edges_from_the_vacuum_eV": {"r²SCAN+rVV10": {"highest_filled": -5.35, "lowest_empty": -4.9}, "HSE06-D3(BJ)": {"highest_filled": -5.51, "lowest_empty": -4.7}}}, "SiOCH": {"is": "methylated amorphous SiO₂ (a model of SiOCH), with 2.8 Si–CH₃ and 1.4 OH per nm²", "note": "This is one patch of 1.5 nm² of one glass, whose sites differ from each other and from other patches'. It has strained small rings, and hollows about 5 Å deep. Its methyls are all on top, where a real low-k film also has them inside, and often pores.", "slab's_band_edges_from_the_vacuum_eV": {"r²SCAN+rVV10": {"highest_filled": -7.73, "lowest_empty": -1.43}, "HSE06-D3(BJ)": {"highest_filled": -8.57, "lowest_empty": -1.24}}}}, "precursor_on_the_clean_surfaces": {"bare Si": {"cell": "1.18 nm², 72 atoms before the gas, 2×2 k-points and 510 eV", "doubts": ["Scissions were searched for within a row of dimers. One across the trough between two rows is given only if a pose fell that way, and its top might be lower, as one molecule's was by 0.25 eV."], "whole_molecule": {"held_by": "one of its H, which bridges to the face's Si", "shortest_distances_Å": {"its H to the face's Si": 1.81}, "its_most_stretched_bond": "Si–H, by 6%", "binding_energy_eV": {"r²SCAN+rVV10": -0.43, "rev-vdW-DF2": -0.39, "optB88-vdW": -0.42, "HSE06-D3(BJ)": -0.57, "spread": "0.18 eV (42%)"}, "vibrations": "calculated", "desorption": {"log10_prefactor_per_second_at_500_C": 14.4, "log10_rate_constant_per_second": {"r²SCAN+rVV10": [12.2, 12.5, 12.7], "rev-vdW-DF2": [12.6, 12.8, 13.0], "optB88-vdW": [12.3, 12.6, 12.8], "HSE06-D3(BJ)": [11.2, 11.6, 11.9], "spread": [1.4, 1.2, 1.1]}}}, "fastest_reaction_by_r²SCAN+rVV10_at_500_C": {"equation": "SiH₄ → SiH₃* + H* (one of its paths)", "sort": "scission of its Si–H bond", "lengths_at_its_top_Å": {"Si–H, parting": 1.71, "Si–Si, forming": 2.8, "H–Si, forming": 1.61}, "barrier_eV": {"r²SCAN+rVV10": 0.25, "rev-vdW-DF2": 0.32, "optB88-vdW": 0.36, "HSE06-D3(BJ)": 0.32, "spread": "0.11 eV (44%)"}, "top_eV": {"r²SCAN+rVV10": -0.19, "rev-vdW-DF2": -0.06, "optB88-vdW": -0.06, "HSE06-D3(BJ)": -0.25, "spread": "0.19 eV (100%)"}, "reaction_energy_eV": {"r²SCAN+rVV10": -2.23, "rev-vdW-DF2": -1.99, "optB88-vdW": -2.07, "HSE06-D3(BJ)": -2.28, "spread": "0.29 eV (13%)"}, "vibrations": "calculated", "log10_prefactor_per_second_at_500_C": 12.2}, "log10_rate_of_the_fastest_reaction_per_site_per_second": {"r²SCAN+rVV10": [2.8, 2.6, 1.7], "rev-vdW-DF2": [1.9, 1.6, 0.4], "optB88-vdW": [1.9, 1.8, 0.8], "HSE06-D3(BJ)": [3.2, 3.0, 2.0], "spread": [1.3, 1.4, 1.6]}, "other_reactions": [{"equation": "SiH₄ → SiH₃* + H* (one of its paths)", "doubts": ["Some of these results are doubtful; see the notes after them."], "r²SCAN+rVV10": {"top_eV": 0.1, "reaction_energy_eV": -2.14}, "notes_on_the_results": {"doubts": ["Its reaction energy is that of a lower form of the product, to which no way was calculated."]}}]}, "SiOCH": {"cell": "1.45 nm², 109 atoms before the gas, 1×1 k-points and 540 eV", "whole_molecule": {"held_by": "no bond or hydrogen bond, going by distances", "shortest_distances_Å": {"its Si to the face's O": 3.48}, "bader_charge_of_the_bound_molecule_e": 0.01, "binding_energy_eV": {"r²SCAN+rVV10": -0.28, "rev-vdW-DF2": -0.29, "optB88-vdW": -0.42, "HSE06-D3(BJ)": -0.39, "ωB97M-V": -0.33, "spread": "0.14 eV (50%)"}, "vibrations": "calculated", "desorption": {"log10_prefactor_per_second_at_500_C": 13.4, "log10_rate_constant_per_second": {"r²SCAN+rVV10": [12.6, 12.7, 12.8], "rev-vdW-DF2": [12.5, 12.6, 12.7], "optB88-vdW": [11.5, 11.7, 11.9], "HSE06-D3(BJ)": [11.7, 11.9, 12.1], "ωB97M-V": [12.2, 12.4, 12.5], "spread": [1.1, 1.0, 0.9]}}}, "fastest_reaction_by_r²SCAN+rVV10_at_500_C": {"equation": "O–H* + SiH₄ → O–SiH₃* + H₂", "sort": "exchange of its H with the face's O–H", "lengths_at_its_top_Å": {"O–H, parting": 1.1, "Si–H, parting": 1.7, "H–H, forming": 1.19, "Si–O, forming": 1.89}, "barrier_eV": {"r²SCAN+rVV10": 1.61, "rev-vdW-DF2": 1.65, "optB88-vdW": 1.73, "HSE06-D3(BJ)": 1.71, "ωB97M-V": 1.78, "spread": "0.17 eV (11%)"}, "top_eV": {"r²SCAN+rVV10": 1.33, "rev-vdW-DF2": 1.36, "optB88-vdW": 1.31, "HSE06-D3(BJ)": 1.32, "ωB97M-V": 1.46, "spread": "0.15 eV (11%)"}, "reaction_energy_with_the_by_product_in_the_gas_eV": {"r²SCAN+rVV10": -0.96, "rev-vdW-DF2": -0.92, "optB88-vdW": -1.04, "HSE06-D3(BJ)": -0.94, "ωB97M-V": -0.97, "spread": "0.12 eV (12%)"}, "desorption_barrier_of_the_by_product_eV": {"r²SCAN+rVV10": 0.04, "rev-vdW-DF2": 0.05, "optB88-vdW": 0.06, "HSE06-D3(BJ)": 0.06, "ωB97M-V": 0.05, "spread": "0.02 eV"}, "vibrations": "calculated", "log10_prefactor_per_second_at_500_C": 11.4}, "log10_rate_of_the_fastest_reaction_per_site_per_second": {"r²SCAN+rVV10": [-7.8, -6.5, -5.5], "rev-vdW-DF2": [-8.0, -6.7, -5.7], "optB88-vdW": [-7.6, -6.4, -5.4], "HSE06-D3(BJ)": [-7.8, -6.5, -5.5], "ωB97M-V": [-8.8, -7.3, -6.2], "spread": [1.2, 0.9, 0.8]}}}, "comparison": {"about": "These are calculated steps on ideal slabs, and no forecast of whether or where a film grows, even where the methods agree. A rule that we built on such steps called 22 of 50 published cases of selective deposition rightly (44%), where always saying “no selectivity” gets 25. What follows comes from the same states as the rates above. The precursor's uptake is how often an empty site gains it for at least a second. Where the bound molecule stays that long, every collision is assumed to count, less any that a calculated saddle before that state turns back. Otherwise it's the collisions times the chance of its likeliest reaction that leaves its central atom there. It has a range where a product can fall back or carry that atom off, or where the whole molecule, if it ignored its neighbours, would fill most sites but leaves within a second, as the further step that uses that state up takes a second or no time. Where r²SCAN+rVV10 has a by-product leave within that second, its calculated exit is the further step, and gives no range.", "log10_of_the_precursor's_uptake_on_bare Si_over_that_on_SiOCH": {"r²SCAN+rVV10": [10.6, 9.2, 7.3], "rev-vdW-DF2": [9.9, 8.3, "6.1 to 7.6"], "optB88-vdW": [9.5, 8.1, "6.2 to 7.3"], "HSE06-D3(BJ)": [11.0, 9.4, 7.5], "spread": [1.5, 1.3, 1.4]}, "at_500_C": "By r²SCAN+rVV10, on bare Si the precursor is taken up by reacting (SiH₄ → SiH₃* + H* (one of its paths)), at about 10^3 s⁻¹. On SiOCH the precursor is taken up by reacting (O–H* + SiH₄ → O–SiH₃* + H₂), at about 10^-7 s⁻¹. Its calculated uptake is at least tenfold faster on bare Si by all 4 methods."}, "run_times": {"about": "Measured hours of all the calculations that this pair draws on, most of which other records share. A card is a GPU.", "programs": ["dft", "dft", "PET-MAD-S 1.6.0", "simple-dftd3 1.7"], "r²SCAN+rVV10": {"core_hours": 70.09}, "rev-vdW-DF2": {"core_hours": 4.94}, "optB88-vdW": {"core_hours": 5.96}, "HSE06-D3(BJ)": {"core_hours": 14.27}, "ωB97M-V": {"core_hours": 9.44, "card_hours": 0.01}, "searches, and other runs": {"core_hours": 29.4, "card_hours": 0.05}}}